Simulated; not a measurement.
{"formula": "TbOCl", "space_group": "P4/nmm", "property": "band gap", "method": {"name": "HSE06, without phonons or spin–orbit coupling", "program": "our DFT code"}, "notes": ["Real 4f levels can lie within the gap, and absorb light below it.", "The remaining notes are on the crystal's structure and ground state.", "Tb is calculated as trivalent, with its 4f electrons held in the core, so their moment and levels are left out. Its PAW file is pslibrary's, regenerated with an added f projector that was set by agreement with VASP."], "structure": {"origin_choice": 2, "cell": {"a": 3.903, "c": 6.687}, "sites": [["Tb", "2c", 0.25, 0.25, 0.1687], ["O", "2a", 0.75, 0.25, 0], ["Cl", "2c", 0.25, 0.25, 0.6293]], "relaxed_in": "r²SCAN", "starting_structure": "a calculated one from the Open Quantum Materials Database"}, "values": {"band_gap_eV": 6.42, "gap_type": "direct", "valence_top_at": "Γ", "conduction_bottom_at": "Γ", "least_direct_gap_eV": 6.42}, "ground_state": {"method": "r²SCAN", "program": "our DFT code", "energy_above_hull_meV_per_atom": 0, "band_gap_eV": 5.55, "magnetic_order_without_4f_moments": "none"}, "notes_on_the_results": {"notes": ["The remaining notes are on the crystal's structure and ground state.", "Tb's filled 4f level can really lie above the anions' bands, and narrow the gap greatly. Tb₂O₃'s measured optical gap is 3.8 eV (quoted by Gillen et al., arXiv:1208.0503), while in our test HSE06 gave 5.1 with Tb's 4f shell frozen."], "on_the_method": {"known_error": "In our tests on 19 crystals other than halides to which it gave over 6 eV, HSE06 missed the measured gap, mostly an edge of absorption, by 0.65 eV on average, and was usually too narrow."}}, "run_times": {"this_property": ["Our DFT code, HSE06 single point with band energies (6 atoms, 75 k-points, bands at 6 k-points): 42 s on 16 vCPUs (AMD EPYC)."]}}